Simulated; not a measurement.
{"formula": "ScRh3P2", "space_group": "C2/m", "property": "orbital make-up of the electronic states", "method": {"name": "r²SCAN, with Löwdin's projections of the states", "program": "our DFT code", "known_error": "In our tests on 61 crystals, our DFT code and VASP agreed within 0.05 eV on a centre and 1 point on a share nine times in ten, but another choice of orbitals often changes a share by 10 to 60% of itself, and typically moves a centre by 0.1 eV, or by 0.3 for an early metal's d and 0.7 for a metal's p."}, "notes": ["Our DFT code projects the states on free atoms' orbitals, made orthogonal by Löwdin's method, and our own script averages over energy, so counts and shares are approximate.", "A shell's centre is the mean energy of the middle 80% of its filled states, over all its element's atoms, and its marks are the means around their 10% and 90% points. Its count includes its share of the bonds, so a formally empty shell has one too.", "Energies are from the Fermi level, and states are counted down to −12 eV, or −17 for Sc 3d and P 3p. A shell may have gaps between its marks, so its centre is a mean and needn't be a level. Weight in a distant band can pull a mark far out, and the centre too.", "Densities of states are of both spins, and are converged to about 5%, except beside narrow peaks and in dips. Those at the Fermi level are averaged over about 0.1 eV, so beside a steep edge they take in its tail.", "The rest of the states lies in shells that aren't named, such as most elements' outer s, or in no orbital, as between the atoms. Most metals' empty p shells aren't projected on, so their neighbours' counts and shares take in part of that weight.", "The d shell of Sc is wide enough to take in part of the neighbours' states, so its weight in the filled states and at the Fermi level can be too high."], "values": {"filled_shells": {"Sc 3d": {"electrons_per_atom": 1.8, "centre_eV": -2.65, "lower_mark_eV": -7.1, "upper_mark_eV": -0.5}, "Rh 4d": {"electrons_per_atom": 8.2, "centre_eV": -3.36, "lower_mark_eV": -6.1, "upper_mark_eV": -1.3}, "P 3p": {"electrons_per_atom": 3.5, "centre_eV": -5.28, "lower_mark_eV": -7.3, "upper_mark_eV": -1.6}}, "states_at_the_fermi_level_per_eV_per_atom": 0.28, "mean_states_per_eV_per_atom_in_ranges_from_the_fermi_level": {"−1.5 to 0 eV": 0.51, "−0.3 to 0 eV": 0.34, "0 to 0.3 eV": 0.4, "0 to 1.5 eV": 0.48}, "shares_at_the_fermi_level_percent": {"Rh 4d": 56, "P 3p": 18, "Sc 3d": 18, "the rest": 8}, "states_at_the_fermi_level_per_eV_per_atom_of_its_element": {"Sc 3d": 0.31, "Rh 4d": 0.31, "P 3p": 0.15}}, "structure": {"cell": {"a": 15.561, "b": 3.78, "c": 9.429, "beta": 107.78}, "sites": [["Sc", "2a", 0, 0, 0], ["Sc", "4i", 0.1526, 0, 0.6889], ["Rh", "2d", 0, 0.5, 0.5], ["Rh", "4i", 0.0357, 0, 0.3179], ["Rh", "4i", 0.2215, 0, 0.3909], ["Rh", "4i", 0.3207, 0, 0.0495], ["Rh", "4i", 0.3793, 0, 0.8019], ["P", "4i", 0.1961, 0, 0.1314], ["P", "4i", 0.3626, 0, 0.5466], ["P", "4i", 0.456, 0, 0.2199]], "relaxed_in": "r²SCAN", "starting_structure": "a calculated one from the Alexandria database"}, "ground_state": {"method": "r²SCAN", "program": "our DFT code", "energy_above_hull_meV_per_atom": 46, "magnetic_order": "none"}, "notes_on_the_results": {"notes": ["Within 1.5 eV of the Fermi level the density of states, per eV and atom and averaged over about 0.1 eV, is highest (0.97) at the lower end of that range. Within 1.5 eV of the Fermi level it is lowest (0.27) at +0.05 eV."]}, "run_times": {"this_property": ["Our DFT code, r²SCAN single point with density of states (18 atoms, 400 k-points, 2,592-point k-mesh for the density of states): 93 s on 16 vCPUs (AMD EPYC)."]}}